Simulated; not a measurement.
{"material": "amorphous SiO₂/largely crystalline HfO₂ with an oxide layer of 75% Hg and 25% Ta", "family": "dipole layers between amorphous silica and largely crystalline hafnia", "design": {"dopant": "Hg", "codopant": "Ta", "share": 25}, "added_cations_1e14_per_cm2": {"Hg": 5.44, "Ta": 1.81}, "method": "Learned potentials made this structure. NEP89 quenched the two films, and PET-MAD relaxed them, and then, with every mass set to 25 u, melted the middle of the stack at 5000 K, held it at 3200 K for 4.5 ps, cooled it to 1400 K in 9 ps and then to 100 K, and relaxed it. r²SCAN at 500 eV (PAW, Γ point, dipole correction) then relaxed it for up to 12 steps, towards 0.12 eV/Å. Atoms tagged 0 stayed where the potentials put them, and those tagged 2 moved as one body. The undoped stacks' and crystalline oxides' values were calculated beforehand in the DFT code, with the same PAW files. A threshold shift is the vacuum step of a blank, which is the same stack with a layer of HfO₂, less this stack's.", "check_against_measurements": "This method missed its check: for six elements, differences between mean shifts were 0.32 V off, where 0.25 was allowed and predicting no change gives 0.44. That supports a large change's direction, and not its size. The other quantities are unchecked. No measured shift was compared for Hg.", "limits": "There is no silicon channel, gate metal or fixed charge, and the layer was put at the interface by hand. The potentials have no explicit long-range electrostatics. PET-MAD's energies favour large dipoles more than r²SCAN's do, so it probably exaggerates differences between layers. The slab's free faces can set its gap. The melt's height is fixed by an assumed volume for each oxide, which the added thickness mostly repeats.", "note": "This is one small glass. Its step scatters from glass to glass by 0.6 to 1.2 V, depending on the layer, so only the mean of many is a prediction. A state's shares are as the DFT code divides it among the atoms, and another division would give other shares.", "zero_of_the_shifts": "The blank only adds HfO₂ to HfO₂, which should shift nothing, yet its vacuum step lies 0.26 ± 0.05 V from that of the stack with no layer, for an unknown cause. So the zero of these shifts is unsure by about that much, and those from the blank were mostly more negative than the measured ones.", "r2SCAN": {"vacuum_step_hafnia_less_silica_eV": -1.034, "slab_gap_eV": 0.335, "highest_filled_state_shares": {"O": 0.95, "Si": 0.0, "Hf": 0.04, "Hg": 0.01, "Ta": 0.0}, "lowest_empty_state_shares": {"O": 0.47, "Si": 0.01, "Hf": 0.01, "Hg": 0.49, "Ta": 0.01}, "threshold_shift_V": -0.647, "largest_force_left_eV_per_angstrom": 2.843, "dopants": {"Hg": {"effective_coordination_number": 2.95, "oxygen_bond_angstrom": 2.149, "share_of_its_oxygens_on_Si": 0.35, "share_of_its_oxygens_on_Hf": 0.82}, "Ta": {"effective_coordination_number": 4.98, "oxygen_bond_angstrom": 1.939, "share_of_its_oxygens_on_Si": 0.36, "share_of_its_oxygens_on_Hf": 0.55}}, "Si_O_Si_bridges": 41, "oxygens_on_one_Si": 14, "O_O_bonds": 0}, "structure_from_the_learned_potentials": {"cell_angstrom": [10.5, 10.5, 30.0], "elements": "O O Si O O Si O Si Si O O O Si O O O O O O O O O O Si O O O O O Si Si O Si Si O O O O Si O O O O Si Si O Si Si Si O O Si Si O Si O O O Si O O O Si O Si O O Si O O O Si O O Hf O O O Hf O Hf O O O O O O Hf O O Hf O O O O O Hf O Hf O Hf O Hf O Hf Hf O Hf Hf Hf O Hf O O Hf O O Hf O Hf O Hf O O O O O O O O Hf Hf O Hf O O O O Hf O Hf O O O O Hg O Hg O Hg Hg O O O O Hg O O O Ta Hg Ta O", "tags": "1011100100000111101111000110011001011110001000101000001011010010000110101212212112111221121111211222112222122221212121221122122111121112222112121111111111111111111", "positions_angstrom": [[6.387, 6.664, 11.123], [4.267, 9.809, 9.107], [3.049, 1.443, 12.019], [0.251, 6.232, 18.94], [8.811, 1.208, 13.621], [1.011, 0.326, 7.059], [6.202, 9.382, 7.186], [6.91, 9.488, 16.347], [4.406, 6.244, 7.528], [1.91, 1.123, 5.958], [3.037, 5.492, 7.919], [6.726, 3.792, 5.498], [10.164, 8.204, 6.947], [1.164, 6.522, 10.242], [7.886, 8.968, 17.543], [4.438, 8.024, 12.086], [8.614, 3.25, 11.854], [7.624, 4.59, 7.917], [2.364, 9.061, 10.665], [7.835, 9.485, 14.959], [1.647, 2.069, 12.59], [2.862, 1.154, 10.407], [8.337, 10.475, 8.177], [10.288, 6.881, 9.488], [7.386, 8.302, 9.225], [1.992, 4.072, 9.682], [7.657, 8.847, 11.882], [5.408, 3.419, 7.78], [9.9, 5.67, 8.482], [3.053, 8.882, 12.143], [4.889, 6.463, 11.82], [10.489, 1.35, 7.765], [3.357, 1.663, 6.485], [2.09, 5.294, 10.769], [8.288, 2.269, 6.845], [10.323, 3.438, 13.84], [3.628, 5.815, 10.958], [2.442, 3.963, 14.33], [7.599, 7.712, 10.734], [9.252, 4.658, 5.995], [2.946, 2.609, 7.766], [0.332, 9.541, 6.334], [0.293, 8.901, 14.758], [2.288, 4.052, 8.094], [7.985, 3.82, 6.526], [8.599, 2.178, 9.481], [7.643, 2.544, 10.76], [4.647, 9.438, 7.566], [2.795, 10.236, 9.636], [0.233, 6.815, 6.312], [1.908, 10.267, 8.284], [6.268, 4.406, 8.77], [8.918, 1.454, 8.083], [4.84, 5.424, 6.162], [1.324, 3.54, 13.232], [10.433, 8.205, 8.561], [2.077, 8.032, 13.107], [6.559, 3.664, 10.172], [7.622, 9.087, 7.84], [9.084, 7.012, 10.591], [4.16, 0.255, 6.712], [5.475, 5.844, 8.737], [8.845, 2.854, 13.43], [4.175, 7.852, 7.318], [10.364, 5.351, 6.95], [8.543, 8.26, 6.787], [1.026, 4.237, 7.093], [1.821, 8.306, 14.702], [5.074, 5.453, 13.081], [4.233, 2.712, 5.568], [6.998, 1.251, 11.472], [5.255, 3.833, 6.184], [5.424, 5.921, 18.805], [6.679, 0.833, 24.441], [6.949, 2.531, 20.281], [6.682, 4.332, 24.451], [1.427, 0.831, 24.442], [0.015, 9.441, 18.793], [2.723, 9.573, 24.073], [0.338, 7.794, 20.942], [6.836, 6.111, 20.257], [9.449, 2.581, 22.682], [2.987, 2.697, 18.888], [3.257, 10.43, 12.62], [5.556, 10.328, 13.901], [9.12, 7.833, 24.494], [6.727, 6.079, 22.49], [4.366, 3.626, 14.11], [8.129, 2.894, 18.298], [6.724, 9.583, 22.484], [4.165, 4.344, 19.234], [0.34, 0.842, 20.922], [5.488, 2.666, 18.866], [5.62, 7.757, 20.923], [6.728, 2.589, 22.488], [5.468, 4.404, 15.608], [9.544, 4.352, 19.055], [1.475, 6.077, 22.49], [2.726, 2.577, 24.075], [6.679, 7.834, 24.443], [6.71, 9.56, 20.391], [8.063, 4.254, 20.505], [7.975, 9.579, 24.068], [4.195, 9.575, 22.682], [0.061, 0.831, 22.968], [7.976, 2.579, 24.072], [3.649, 0.29, 17.284], [7.976, 6.08, 24.075], [2.724, 6.075, 24.077], [0.061, 7.83, 22.969], [3.869, 7.827, 24.5], [4.257, 0.968, 19.006], [3.874, 4.325, 24.502], [8.22, 5.977, 18.653], [5.31, 7.827, 22.972], [2.845, 4.547, 20.683], [4.198, 6.077, 22.689], [7.251, 10.43, 13.013], [1.427, 7.827, 24.445], [0.064, 4.33, 22.972], [5.504, 0.937, 20.885], [1.326, 9.547, 20.344], [9.12, 0.827, 24.493], [9.447, 9.581, 22.676], [2.63, 7.987, 19.817], [3.868, 0.822, 24.495], [1.478, 2.587, 22.488], [10.141, 7.258, 16.812], [0.072, 4.515, 16.984], [2.706, 0.559, 20.189], [1.714, 6.243, 20.348], [5.315, 4.329, 22.976], [5.535, 4.342, 20.836], [1.536, 2.51, 20.323], [7.645, 3.45, 14.308], [4.2, 2.58, 22.688], [1.474, 9.578, 22.486], [9.123, 4.328, 24.495], [5.309, 0.827, 22.97], [0.166, 2.632, 18.929], [9.225, 7.818, 18.548], [1.431, 4.33, 24.45], [8.005, 7.997, 20.189], [9.448, 6.08, 22.686], [1.914, 6.886, 15.53], [4.424, 7.847, 18.168], [7.885, 0.73, 20.025], [7.173, 5.677, 14.353], [0.298, 4.355, 20.778], [6.855, 3.455, 16.764], [9.061, 7.443, 14.652], [5.36, 9.718, 18.989], [2.943, 9.374, 15.171], [5.492, 8.669, 16.206], [6.285, 0.496, 16.464], [9.406, 0.864, 18.261], [4.2, 1.852, 15.087], [4.194, 2.505, 12.403], [2.628, 5.673, 18.273], [4.46, 0.067, 15.551], [9.811, 0.242, 15.574], [1.067, 6.012, 17.06], [1.415, 4.71, 12.104]]}, "structure_after_r2SCAN": {"cell_angstrom": [10.5, 10.5, 30.0], "elements": "O O Si O O Si O Si Si O O O Si O O O O O O O O O O Si O O O O O Si Si O Si Si O O O O Si O O O O Si Si O Si Si Si O O Si Si O Si O O O Si O O O Si O Si O O Si O O O Si O O Hf O O O Hf O Hf O O O O O O Hf O O Hf O O O O O Hf O Hf O Hf O Hf O Hf Hf O Hf Hf Hf O Hf O O Hf O O Hf O Hf O Hf O O O O O O O O Hf Hf O Hf O O O O Hf O Hf O O O O Hg O Hg O Hg Hg O O O O Hg O O O Ta Hg Ta O", "tags": "1011100100000111101111000110011001011110001000101000001011010010000110101212212112111221121111211222112222122221212121221122122111121112222112121111111111111111111", "positions_angstrom": [[6.363, 6.79, 11.186], [4.267, 9.809, 9.107], [3.047, 1.543, 11.932], [0.416, 6.189, 18.73], [8.897, 1.457, 13.669], [1.011, 0.326, 7.059], [6.202, 9.382, 7.186], [7.123, 9.49, 16.294], [4.406, 6.244, 7.528], [1.91, 1.123, 5.958], [3.037, 5.492, 7.919], [6.726, 3.792, 5.498], [10.164, 8.204, 6.947], [1.176, 6.55, 10.238], [8.17, 9.06, 17.441], [4.296, 8.069, 12.153], [8.725, 3.369, 11.797], [7.624, 4.59, 7.917], [2.311, 9.154, 10.662], [7.992, 9.399, 14.789], [1.637, 2.126, 12.573], [2.853, 1.224, 10.345], [8.337, 10.475, 8.177], [10.288, 6.881, 9.488], [7.386, 8.302, 9.225], [2.0, 4.083, 9.692], [7.758, 8.925, 11.81], [5.408, 3.419, 7.78], [9.9, 5.67, 8.482], [2.972, 9.016, 12.14], [4.848, 6.568, 11.806], [10.489, 1.35, 7.765], [3.357, 1.663, 6.485], [2.133, 5.338, 10.723], [8.288, 2.269, 6.845], [10.429, 3.587, 13.82], [3.67, 5.868, 10.9], [2.514, 3.934, 14.384], [7.627, 7.739, 10.714], [9.252, 4.658, 5.995], [2.946, 2.609, 7.766], [0.332, 9.541, 6.334], [0.632, 9.359, 15.223], [2.288, 4.052, 8.094], [7.985, 3.82, 6.526], [8.599, 2.178, 9.481], [7.704, 2.66, 10.742], [4.647, 9.438, 7.566], [2.803, 10.281, 9.609], [0.233, 6.815, 6.312], [1.908, 10.267, 8.284], [6.268, 4.406, 8.77], [8.918, 1.454, 8.083], [4.84, 5.424, 6.162], [1.426, 3.626, 13.219], [10.433, 8.205, 8.561], [1.847, 8.341, 13.104], [6.59, 3.744, 10.204], [7.622, 9.087, 7.84], [9.081, 6.989, 10.598], [4.16, 0.255, 6.712], [5.475, 5.844, 8.737], [8.953, 3.136, 13.382], [4.175, 7.852, 7.318], [10.364, 5.351, 6.95], [8.543, 8.26, 6.787], [1.026, 4.237, 7.093], [1.95, 8.482, 14.723], [5.03, 5.586, 13.103], [4.233, 2.712, 5.568], [7.06, 1.409, 11.523], [5.255, 3.833, 6.184], [5.543, 5.942, 18.624], [6.67, 0.888, 24.3], [6.974, 2.565, 20.206], [6.673, 4.388, 24.31], [1.418, 0.886, 24.3], [0.167, 9.483, 18.635], [2.714, 9.629, 23.931], [0.228, 7.831, 20.668], [6.877, 6.154, 20.154], [9.44, 2.636, 22.541], [3.082, 2.719, 18.76], [3.267, 10.562, 12.591], [5.681, 10.279, 13.691], [9.111, 7.888, 24.352], [6.718, 6.135, 22.348], [4.416, 3.625, 14.048], [8.287, 2.847, 18.15], [6.714, 9.638, 22.343], [4.256, 4.368, 19.069], [0.393, 0.886, 20.764], [5.586, 2.711, 18.712], [5.632, 7.806, 20.745], [6.719, 2.645, 22.346], [5.559, 4.407, 15.562], [9.589, 4.368, 18.969], [1.466, 6.132, 22.348], [2.716, 2.632, 23.934], [6.67, 7.889, 24.301], [6.729, 9.639, 20.282], [8.112, 4.25, 20.371], [7.966, 9.635, 23.926], [4.186, 9.631, 22.541], [0.052, 0.886, 22.826], [7.967, 2.634, 23.93], [3.817, 0.39, 17.069], [7.967, 6.135, 23.933], [2.715, 6.13, 23.936], [0.052, 7.885, 22.827], [3.86, 7.882, 24.358], [4.33, 1.035, 18.865], [3.864, 4.381, 24.36], [8.35, 6.044, 18.646], [5.3, 7.883, 22.83], [2.89, 4.563, 20.508], [4.189, 6.133, 22.547], [7.363, 10.504, 12.904], [1.418, 7.882, 24.303], [0.055, 4.386, 22.831], [5.481, 0.979, 20.72], [1.4, 9.61, 20.232], [9.111, 0.883, 24.351], [9.438, 9.636, 22.535], [2.66, 7.966, 19.777], [3.859, 0.877, 24.354], [1.469, 2.642, 22.347], [10.07, 7.078, 16.728], [0.304, 4.429, 16.723], [2.764, 0.577, 20.001], [1.761, 6.205, 20.285], [5.306, 4.385, 22.834], [5.573, 4.405, 20.689], [1.621, 2.545, 20.202], [7.85, 3.888, 14.235], [4.191, 2.635, 22.547], [1.465, 9.633, 22.344], [9.114, 4.383, 24.354], [5.3, 0.883, 22.828], [0.314, 2.731, 18.781], [9.439, 7.825, 18.696], [1.422, 4.385, 24.308], [8.027, 8.09, 20.065], [9.439, 6.135, 22.544], [1.885, 6.992, 15.391], [4.447, 7.882, 18.356], [7.918, 0.79, 20.025], [6.907, 5.887, 14.518], [0.323, 4.443, 20.653], [6.976, 3.462, 16.699], [9.108, 7.774, 15.078], [5.46, 9.774, 18.775], [3.33, 9.259, 15.028], [5.75, 8.658, 16.097], [6.561, 0.515, 16.258], [9.57, 0.867, 18.416], [4.479, 1.825, 14.886], [4.15, 2.67, 12.267], [2.8, 5.621, 18.021], [4.727, 0.036, 15.447], [10.212, 0.454, 14.62], [1.21, 5.935, 16.898], [1.562, 4.804, 12.134]]}, "run_times": ["melt and quench of 2 cells with the learned potential PET-MAD, 64 runs (163 atoms): 2,090 to 4,747 s each on 4 vCPUs (AMD EPYC, Intel Xeon).", "r²SCAN relaxation, 121 runs (163 atoms): 178 to 1,068 s each on 16 vCPUs (AMD EPYC, Intel Xeon).", "HSE06 single point, 3 runs (163 atoms): 569 to 988 s each on 16 vCPUs (AMD EPYC, Intel Xeon)."]}